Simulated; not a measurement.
{"formula": "BiSbTe3", "space_group": "P2/m", "property": "a dopant's or impurity's charge states, levels and formation energy", "of": {"defect": "Pd on Bi's site"}, "series": ["Guests on Bi's site in BiSbTe3 (P2/m)", "Pd on Bi's site in different crystals"], "results": {"r²SCAN+rVV10": {"method": {"name": "r²SCAN+rVV10 supercell at one k-point, searched from several starting structures in PBEsol, corrected for its size, and set against HSE06's band edges, with the energies of the states that are stable or nearly so from a larger supercell of 100 atoms at four k-points", "program": "VASP 6.6.1 for the supercells and the alignment of the band edges, and our DFT code for the host's permittivities, gap in HSE06 and competing phases, with our own scripts for the search, the relaxations and the size correction", "known_error": "As it's run here, against 33 measured levels of 4d and 5d metals on a site (21 in Si or Ge), this method was 0.18 eV off on average, or 14% of the gap (35% at worst), and mostly too high, where guessing mid-gap is 26% off. Any that it didn't find in the gap (5) count as at its edge. That passed our mark. For impurities of all sorts it missed our pass mark in Ge, since it lacked over a fifth of the levels and it often mistook the change from one guest to another: 29 levels were 24% of the gap off on average, and mostly too high. The tests of the method as it's run here weren't blind: the calculation, and our rules for which values count, were refined after results on those cases had been seen, though nothing was fitted to them. Formation energies were checked only for 8 interstitial 3d metals in Si, and were 0.43 eV (16%) from measured ones on average, and mostly too low.", "formation_energies": "They are VASP's, all raised by 0.01 eV, which is our DFT code's difference from it on single points at a charge of −1, each with its own elements. That is because VASP's PAW files here are lighter."}, "values": {"host_band_gap_in_HSE06_eV": 0.6, "stable_charges": [0, -1, -3], "further_charges_may_be_stable": true, "transition_levels": [{"charges": "0/-1", "above_valence_band_eV": 0.08, "below_conduction_band_eV": 0.52, "kind": "probably a shallow acceptor"}, {"charges": "-1/-3", "above_valence_band_eV": 0.41, "below_conduction_band_eV": 0.2}], "formation_energy_with_fermi_level_at_valence_band_top_eV": {"0": 1.3, "-1": 1.39, "-2": 1.87, "-3": 2.21}, "formation_energy_with_fermi_level_in_mid_gap_eV": 1.09, "growth_for_these_energies": {"favours_the_defect": "most", "chemical_potentials_from_elements_at_0_K_eV": {"Pd": -0.87, "Bi": -0.54}, "in_equilibrium_with": ["solid Sb₂Te₃ from the Materials Project", "solid Bi₂Te₃ from the Materials Project", "solid PdTe₂ from the Materials Project", "solid PdSbTe from the Materials Project"]}, "unpaired_electrons": {"0": 1, "-1": 0, "-3": 0}}, "bader_charges": {"method": "Bader's partition of r²SCAN+rVV10's density in our DFT code, on VASP's structures and spins, in units of e. They are usually much smaller than formal charges.", "by_the_cell's_charge": {"0": {"guest": 0.0, "atom_that_it_replaces": 0.77, "nearest_neighbours": [{"element": "Te", "count": 6, "mean_charge": -0.36, "in_the_perfect_crystal": -0.5}]}, "−1": {"guest": -0.05, "atom_that_it_replaces": 0.77, "nearest_neighbours": [{"element": "Te", "count": 6, "mean_charge": -0.39, "in_the_perfect_crystal": -0.5}]}, "−3": {"guest": -0.28, "atom_that_it_replaces": 0.77, "nearest_neighbours": [{"element": "Sb", "count": 2, "mean_charge": 0.55, "in_the_perfect_crystal": 0.6}, {"element": "Te", "count": 3, "mean_charge": -0.37, "in_the_perfect_crystal": -0.46}]}}}, "second_code": {"method": "Our DFT code repeated the stable states in r²SCAN+rVV10 as single points on VASP's structures and spins, with its own PAW files and its own energies of the elements. It then searched each for a lower electronic state, with the spin free and the atoms held. The structures, the band edges, any change in a larger supercell and any hydrogen-like estimate are taken from the first calculation, so those aren't checked.", "levels_above_valence_band": {"(0/−1)": {"VASP_eV": 0.08, "dft_eV": 0.08, "difference_as_percent_of_the_gap": -0.7}, "(−1/−3)": {"VASP_eV": 0.41, "dft_eV": 0.41, "difference_as_percent_of_the_gap": 0.0}}, "formation_energy_from_the_elements_in_mid_gap": {"VASP_eV": 0.74, "dft_eV": 0.76, "difference_as_percent": 1.6}, "search_by_charge": {"0": "It found no state more than 0.05 eV lower.", "−1": "It found no state more than 0.05 eV lower.", "−3": "It found no state more than 0.05 eV lower."}}}, "HSE06": {"method": {"name": "HSE06 supercell at one k-point, with the atoms relaxed from where r²SCAN+rVV10 left them after a search in PBEsol, and corrected for its size, with r²SCAN+rVV10's changes of energy in a larger supercell of 100 atoms at four k-points", "program": "Our DFT code, after the semilocal runs in VASP 6.6.1, with our own scripts for the search, the relaxations and the size correction", "known_error": "As it's run here, against 33 measured levels of 4d and 5d metals on a site (21 in Si or Ge), this method was 0.12 eV off on average, or 10% of the gap (32% at worst), and mostly too high, where guessing mid-gap is 26% off. Any that it didn't find in the gap (6) count as at its edge. That passed our mark. For impurities of all sorts it missed our pass mark in Ge, since it lacked over a fifth of the levels and it often mistook the change from one guest to another: 30 levels were 24% of the gap off on average, and mostly too high. The tests of the method as it's run here weren't blind: the calculation, and our rules for which values count, were refined after results on those cases had been seen, though nothing was fitted to them."}, "values": {"host_band_gap_eV": 0.63, "stable_charges": [0, -1, -3], "further_charges_may_be_stable": true, "transition_levels": [{"charges": "0/-1", "above_valence_band_eV": 0.12, "below_conduction_band_eV": 0.52, "doubt": "One of its states may have a widely spread carrier, so it is less sure"}, {"charges": "-1/-3", "above_valence_band_eV": 0.4, "below_conduction_band_eV": 0.23}]}}, "DD-RSH-CAM": {"method": {"name": "DD-RSH-CAM supercell at one k-point, with the atoms relaxed from where r²SCAN+rVV10 left them after a search in PBEsol, and corrected for its size, with r²SCAN+rVV10's changes of energy in a larger supercell of 100 atoms at four k-points", "program": "Our DFT code, after the semilocal runs in VASP 6.6.1, with our own scripts for the search, the relaxations and the size correction", "known_error": "As it's run here, against 31 measured levels of 4d and 5d metals on a site (21 in Si or Ge), this method was 0.17 eV off on average, or 13% of the gap (32% at worst), and mostly too high, where guessing mid-gap is 25% off. Any that it didn't find in the gap (6) count as at its edge. That passed our mark. It gave no value for 2 more. For impurities of all sorts it missed our pass mark in Ge, since it lacked over a fifth of the levels and it often mistook the change from one guest to another: 30 levels were 23% of the gap off on average, and mostly too high. The tests of the method as it's run here weren't blind: the calculation, and our rules for which values count, were refined after results on those cases had been seen, though nothing was fitted to them."}, "values": {"host_band_gap_eV": 0.47, "stable_charges": [0, -1, -2, -3], "transition_levels": [{"charges": "0/-1", "above_valence_band_eV": 0.01, "below_conduction_band_eV": 0.46, "doubt": "One of its states may have a widely spread carrier, so it is less sure"}, {"charges": "-1/-2", "above_valence_band_eV": 0.3, "below_conduction_band_eV": 0.17}, {"charges": "-2/-3", "below_conduction_band_eV": 0.13}], "capture_of_a_carrier": {"charge_before": -2, "captures": "hole", "zero_phonon_line_eV": 0.3, "relaxation_energy_eV": 0.29, "mean_phonon_energy_meV": null, "huang_rhys_factor": null, "classical_barrier_to_nonradiative_capture_eV": 0.0, "emission_peak_if_radiative_eV": null, "emission_width_at_300_K_eV": null}}}}, "formation_energy_from_the_elements_in_mid_gap": {"about": "The guest comes from its element at 0 K, and any atom that it replaces returns to its own, so no compound limits their chemical potentials. The Fermi level is in the middle of HSE06's gap, and each method has its own lowest charge there. The elements have r²SCAN's structures and magnetic orders in each method, but for weak moments and moves worth under 0.05 eV, and any change that r²SCAN found in a larger supercell is added in each. Unless it's noted otherwise, the r²SCAN and rev-vdW-DF2 values are VASP's, shifted by our DFT code's difference from it on single points in r²SCAN. The HSE06 value comes from the same code and supercells as its levels, with no dispersion forces. The rev-vdW-DF2 value comes from single points in VASP on r²SCAN's structures and spins, at each charge within 0.5 eV of the lowest in r²SCAN. HSE06's and rev-vdW-DF2's formation energies haven't been checked against measurements. HSE06's value rests on elemental Pd, and a hybrid is poorly suited to a metal with partly filled d bands.", "r²SCAN+rVV10": {"program": "VASP, shifted towards our DFT code", "charge": -1, "energy_eV": 0.76}, "HSE06": {"program": "our DFT code", "charge": -1, "energy_eV": 0.28, "by_charge_with_fermi_level_at_valence_band_top_eV": {"0": 0.48, "−1": 0.6, "−3": 1.41}}, "rev-vdW-DF2": {"program": "VASP, shifted towards our DFT code", "charge": -1, "energy_eV": 0.67}, "agreement": {"on_the_sign": "they agree", "spread_eV": 0.48, "spread_as_percent_of_the_mean_size": 84}}, "explaining_quantities": {"about": "These are for the first supercell, and the charges that came out stable, except those whose energy is only an estimate. Each functional relaxes from the last one's structure, and stops once it's predicted to gain under 8 meV more (16 in r²SCAN, after its first step), so distances may be a few hundredths of an Å off its own minimum, or still the last one's. One k-point can split bonds that should be equal, by as much as 6% for a soft centre in a narrow gap, and so a splitting of that size doesn't show a real distortion. A guest's move off its site may be false too. Orbitals are Kohn–Sham ones at the supercell's one k-point, which misses the band edges, and count from that functional's own valence-band top with no correction for the cell's charge, so they aren't transition levels. The nearest atoms needn't all be bonded.", "host_band_edges_on_r²SCAN+rVV10's_structure_with_the_mean_potentials_aligned": {"r²SCAN+rVV10": {"valence_band_top_eV": 0.0, "conduction_band_bottom_eV": 0.44}, "HSE06": {"valence_band_top_eV": -0.16, "conduction_band_bottom_eV": 0.44}}, "host_static_permittivity_in_r²SCAN_principal_values": [27.1, 157.0, 159.9], "r²SCAN+rVV10": {"moments_and_shares": "within VASP's atomic spheres", "nearest_atoms_of_the_replaced_atom_Å": {"Te": [3.05, 3.06, 3.09, 3.22, 3.22, 3.24]}, "by_charge": {"0": {"nearest_atoms_Å": {"Te": [2.73, 2.74, 2.77, 2.8, 2.9, 3.02]}, "guest_off_its_site_Å": 0.28, "largest_move_of_a_host_atom_Å": 0.51, "the_cell's_moment_μB": 1, "moment_on_the_guest_μB": 0.27, "highest_filled_orbital": {"eV": -0.14, "percent_on_the_guest": 17}, "lowest_empty_orbital": {"eV": 0.12, "percent_on_the_guest": 34}}, "-1": {"nearest_atoms_Å": {"Te": [2.7, 2.7, 2.75, 2.77, 3.08, 3.18]}, "guest_off_its_site_Å": 0.24, "largest_move_of_a_host_atom_Å": 0.53, "the_cell's_moment_μB": 0, "highest_filled_orbital": {"eV": -0.04, "percent_on_the_guest": 30}, "lowest_empty_orbital": {"eV": 0.52, "percent_on_the_guest": 33}}, "-3": {"nearest_atoms_Å": {"Te": [2.61, 2.69, 2.71, 3.61], "Sb": [2.76, 2.78]}, "guest_off_its_site_Å": 1.71, "largest_move_of_a_host_atom_Å": 0.3, "the_cell's_moment_μB": 0, "highest_filled_orbital": {"eV": -0.18, "percent_on_the_guest": 14}, "lowest_empty_orbital": {"percent_on_the_guest": 1}}}}, "HSE06": {"moments_and_shares": "Hirshfeld's and Voronoi's, in our DFT code", "nearest_atoms_of_the_replaced_atom_Å": {"Te": [3.04, 3.06, 3.08, 3.21, 3.21, 3.23]}, "by_charge": {"+1": {"is_settled": false, "nearest_atoms_Å": {"Te": [2.7, 2.71, 2.73, 2.76, 2.76, 2.8]}, "guest_off_its_site_Å": 0.35, "largest_move_of_a_host_atom_Å": 0.58, "the_cell's_moment_μB": 0, "highest_filled_orbital": {"eV": -0.23, "percent_on_the_guest": 1}, "lowest_empty_orbital": {"eV": 0.38, "percent_on_the_guest": 18}}, "0": {"nearest_atoms_Å": {"Te": [2.69, 2.71, 2.74, 2.76, 2.89, 3.03]}, "guest_off_its_site_Å": 0.28, "largest_move_of_a_host_atom_Å": 0.54, "the_cell's_moment_μB": 1, "moment_on_the_guest_μB": 0.28, "highest_filled_orbital": {"eV": -0.17, "percent_on_the_guest": 5}, "lowest_empty_orbital": {"eV": 0.4, "percent_on_the_guest": 21}}, "-1": {"nearest_atoms_Å": {"Te": [2.67, 2.68, 2.71, 2.73, 3.18, 3.21]}, "guest_off_its_site_Å": 0.24, "largest_move_of_a_host_atom_Å": 0.55, "the_cell's_moment_μB": 0, "highest_filled_orbital": {"eV": -0.12, "percent_on_the_guest": 7}, "lowest_empty_orbital": {"eV": 0.91, "percent_on_the_guest": 19}}, "-3": {"nearest_atoms_Å": {"Te": [2.61, 2.7, 2.72, 3.57], "Sb": [2.77, 2.78]}, "guest_off_its_site_Å": 1.7, "largest_move_of_a_host_atom_Å": 0.31, "the_cell's_moment_μB": 0, "highest_filled_orbital": {"eV": -0.2, "percent_on_the_guest": 5}, "lowest_empty_orbital": {"eV": 0.99, "percent_on_the_guest": 1}}}}, "DD-RSH-CAM": {"moments_and_shares": "Hirshfeld's and Voronoi's, in our DFT code", "nearest_atoms_of_the_replaced_atom_Å": {"Te": [3.05, 3.06, 3.09, 3.22, 3.22, 3.24]}, "by_charge": {"0": {"nearest_atoms_Å": {"Te": [2.71, 2.72, 2.75, 2.78, 2.89, 3.03]}, "guest_off_its_site_Å": 0.29, "largest_move_of_a_host_atom_Å": 0.54, "the_cell's_moment_μB": 1, "moment_on_the_guest_μB": 0.31, "highest_filled_orbital": {"eV": -0.22, "percent_on_the_guest": 3}, "lowest_empty_orbital": {"eV": 0.25, "percent_on_the_guest": 21}}, "-1": {"nearest_atoms_Å": {"Te": [2.67, 2.68, 2.73, 2.74, 3.18, 3.21]}, "guest_off_its_site_Å": 0.25, "largest_move_of_a_host_atom_Å": 0.56, "the_cell's_moment_μB": 0, "highest_filled_orbital": {"eV": -0.16, "percent_on_the_guest": 5}, "lowest_empty_orbital": {"eV": 0.72, "percent_on_the_guest": 18}}, "-2": {"nearest_atoms_Å": {"Te": [2.79, 2.8, 2.94, 2.94, 2.99, 3.19]}, "guest_off_its_site_Å": 0.15, "largest_move_of_a_host_atom_Å": 0.38, "the_cell's_moment_μB": 1, "moment_on_the_guest_μB": 0.51, "highest_filled_orbital": {"eV": -0.05, "percent_on_the_guest": 12}, "lowest_empty_orbital": {"eV": 0.8, "percent_on_the_guest": 2}}, "-3": {"nearest_atoms_Å": {"Te": [2.62, 2.7, 2.72, 3.58], "Sb": [2.77, 2.79]}, "guest_off_its_site_Å": 1.71, "largest_move_of_a_host_atom_Å": 0.3, "the_cell's_moment_μB": 0, "highest_filled_orbital": {"eV": -0.22, "percent_on_the_guest": 4}, "lowest_empty_orbital": {"eV": 0.8, "percent_on_the_guest": 1}}}}}, "structure": {"host": {"relaxed_in": "r²SCAN+rVV10", "relaxed_by": "our DFT code", "cell": {"a": 7.526, "b": 4.339, "c": 10.692, "beta": 103.61}, "sites": [["Bi", "2m", 0.3967, 0, 0.1951], ["Sb", "2n", 0.1013, 0.5, 0.8084], ["Te", "1a", 0, 0, 0], ["Te", "1e", 0.5, 0.5, 0], ["Te", "2m", 0.2064, 0, 0.646], ["Te", "2n", 0.2771, 0.5, 0.3604]], "starting_structure": "an ordered model of a disordered alloy, made by putting other elements into a structure from the Materials Project or the Crystallography Open Database and relaxing it with the learned potential PET-OMat"}, "defect_in_r²SCAN+rVV10": {"supercell_vectors_Å": [[-7.526, 8.678, 0.004], [5.016, 4.339, 10.388], [2.51, 8.678, -10.393]], "the_16_nearest_atoms_from_the_guest_by_charge_Å": {"0": [["Te", -1.14, -1.83, 1.67], ["Te", -1.14, 1.85, 1.67], ["Te", 1.11, -1.97, -1.61], ["Te", 1.11, 1.99, -1.63], ["Te", 2.32, -0.02, 1.73], ["Te", -2.46, 0.0, -1.76], ["Sb", 3.71, 2.16, 0.25], ["Sb", 3.72, -2.15, 0.25], ["Bi", -0.01, -4.3, 0.26], ["Sb", -3.75, -2.12, 0.18], ["Sb", -3.74, 2.15, 0.18], ["Bi", -0.05, 4.32, 0.23], ["Sb", -1.31, -2.18, -3.75], ["Bi", 2.48, 0.0, -3.8], ["Sb", -1.32, 2.2, -3.77], ["Te", 4.99, 0.01, -1.75]], "-1": [["Te", -1.18, -1.81, 1.61], ["Te", -1.18, 1.83, 1.61], ["Te", 1.05, -1.95, -1.63], ["Te", 1.05, 1.96, -1.65], ["Te", 2.47, -0.01, 1.84], ["Te", -2.58, 0.0, -1.86], ["Sb", 3.68, -2.1, 0.25], ["Sb", 3.69, 2.12, 0.26], ["Bi", -0.04, -4.28, 0.2], ["Bi", -0.1, 4.3, 0.18], ["Sb", -3.76, -2.12, 0.12], ["Sb", -3.77, 2.16, 0.12], ["Bi", 2.43, -0.01, -3.84], ["Sb", -1.35, -2.18, -3.8], ["Sb", -1.36, 2.21, -3.78], ["Te", 4.94, 0.0, -1.79]], "-3": [["Te", -0.74, -0.07, -2.5], ["Te", 0.5, 2.1, 1.6], ["Te", 0.53, -2.16, 1.55], ["Sb", -1.85, 2.04, -0.11], ["Sb", -1.85, -2.07, -0.09], ["Te", -3.28, -0.04, 1.51], ["Te", 2.93, 2.05, -2.25], ["Te", 2.9, -2.19, -2.27], ["Te", 4.22, -0.06, 1.33], ["Bi", 1.67, 4.19, -0.22], ["Te", -0.89, -0.04, 4.47], ["Bi", 1.72, -4.29, -0.2], ["Sb", 0.42, 2.14, -4.27], ["Sb", 0.48, -2.26, -4.27], ["Te", -0.78, 4.23, -2.29], ["Te", -0.8, -4.37, -2.25]]}}}, "notes": {"on all the methods": ["Charges from +1 to −3 were calculated, in a supercell of 50 atoms whose images lie 11.5 Å apart. There, at one mean-value k-point, away from Γ, VASP relaxed 77 defect structures with PBEsol, and then, with r²SCAN+rVV10, the best at each charge that the defect held. A relaxation stops, often at its first step in the second functional, once it is predicted to gain under 4 meV more in the first or 8 meV in the second (16 after its first step), and that gain is counted. One that runs out of steps may have up to 50 meV left. The size correction (after Kumagai and Oba) uses a static permittivity of 27 to 160 by axis. Across a direct gap of only 0.47 eV that permittivity may be too large, and so the correction too small. It may also be unconverged. Of the structures in PBEsol, 36 began from random distortions, at charges of +1, 0, −1, −2 and −3. Where PBEsol left other forms near the best there, the lowest few were relaxed in r²SCAN+rVV10 too. Last, three in PBEsol began from the best structure of a nearby charge. That stage found no clearly lower state that is counted. Since the first supercell's size can decide between close structures, two more of them, at a charge of −3, were relaxed in r²SCAN+rVV10 in a larger one too. No clearly lower state came of that.", "Only the nearest neighbours are listed, so longer bonds may be left out.", "Every value leaves out spin–orbit coupling, which in r²SCAN+rVV10 narrows the host's gap by 0.35 eV (78%).", "The host was relaxed with its symmetry kept. On a coarser k-mesh that both codes took, VASP's gap with the supercell's PAW files differs from our DFT code's in HSE06 by −0.069 eV (−11.4%), and in DD-RSH-CAM by −0.055 eV (−11.9%). The conduction-band bottom is set by our DFT code's gap, so depths below it from VASP's cells would change by as much against VASP's own.", "DD-RSH-CAM's share of exact exchange comes from the electronic permittivity in r²SCAN, and wasn't made self-consistent. Fitted to the screening in the random-phase approximation on r²SCAN's bands, its inverse range is 1.17 Å⁻¹.", "Spin–orbit coupling closes the host's gap in r²SCAN, or nearly does, and may invert its bands, so that gap's change may understate how far the edges move.", "The search can still miss a lower structure. In 91 settled defects of a random sample, twelve further random starting structures at each charge that they held lowered the least energy at some Fermi level by over 0.1 eV in 11, in r²SCAN's first supercell. The median of those falls was 0.4 eV (17% of the gap), and the largest 1.9 eV. Counting unstable charges too, 27 of 424 states fell by over 0.1 eV. This record's values include no such further random structures.", "To scale any error here, 0.1 eV is 17% of this crystal's gap in HSE06. The tests and other runs of ours that the methods' notes cite mostly used earlier builds of the programs."], "on r²SCAN+rVV10": ["Aligned by the mean electrostatic potential, HSE06's valence-band top lies 0.16 eV below r²SCAN+rVV10's, and its conduction-band bottom 0.01 eV above r²SCAN+rVV10's, whose gap is 0.44 eV with the supercell's settings. Unless it is said below, a deep level stays put while those edges move, so its depth changes by that edge's shift.", "With r²SCAN+rVV10, VASP also relaxed the states that are stable or nearly so in a larger supercell, of 100 atoms whose images lie 15.1 Å apart, and corrected them likewise. That changed their energies by +0.10 eV at +1, +0.12 eV at 0, +0.18 eV at −1, +0.11 eV at −2 and +0.20 eV at −3. In that cell they and the perfect crystal were last relaxed with four k-points in place of one, which by itself changed their energies by up to 0.03 eV, except that a state with a trapped or a widely spread carrier kept one, and takes that change from a state without it. The results include those changes, while the structures and the relaxation that follows a capture are the first cell's. Any other charge takes the change of the nearest one that was repeated. Counting from the valence-band top, the first cell alone gave (0/−1) at 0.02 eV; (−1/−3) at 0.40 eV. A still larger cell might move the formation energy by up to as much again, either way.", "The level (−1/−3) takes more than one electron at once, but there the charge −2 lies 0.07 eV higher, so near that a negative U isn't shown. At a charge of 0 the hole has a wide orbital made of the band's own states, so that hole's energy is counted from the valence-band top, and moves with it from r²SCAN to HSE06.", "At a charge of −1, it has 6 Te at 2.70 to 3.18 Å, where Bi had 6 Te at 3.06 to 3.23 Å. At a charge of 0, with one unpaired electron and 57% of the atoms' spin on one Pd and one Te, it has 6 Te at 2.73 to 3.02 Å, where Bi had 6 Te at 3.06 to 3.23 Å, and lies 0.3 Å off the site. At a charge of −3, it has 3 Te at 2.61 to 2.71 Å and 2 Sb at 2.77 Å, where Bi had 6 Te at 3.06 to 3.23 Å (of which 3 Te are now 4.23 to 4.42 Å away), and lies 1.7 Å off the site.", "These energies put the crystal 2 meV per atom above its competing phases of other formulas, which is within the functional's error, so it is taken as level with them, which narrows the chemical potentials' range or fixes them.", "The following capture's numbers are only for information, and aren't settled, since a carrier has a wide orbital, which so small a cell confines. At a charge of −3 the defect can capture a hole from the valence-band top, which frees 0.34 eV. The atoms then rearrange, by 21.3 amu^½ Å in mass-weighted distance. An atom moves by 1.5 Å or more, even to the nearest copy of the final structure. Any error in HSE06's gap passes into these energies. This capture is at the level (−2/−3), 0.34 eV above the valence-band top and 0.27 eV below the conduction-band bottom. That isn't among the levels above, since the state at a charge of −2 misses being stable by 0.07 eV where it comes nearest. In that state, with one unpaired electron and 45% of the atoms' spin on one Pd, it has 6 Te at 2.76 to 3.11 Å, where Bi had 6 Te at 3.06 to 3.23 Å.", "Where Pd has a partly filled d or f shell, its levels are less sure, since r²SCAN misplaces such a shell. That near the conduction-band bottom, and at so high a charge, (−1/−3) may not lie in the gap at all, given the error of the correction for the cell's size.", "With the Fermi level at the valence-band top, the formation energy is 1.38 eV at a charge of +1. By these runs that charge is never stable, and in a larger cell the defect may not keep it.", "The level (0/−1) is probably shallow, since nearly all of its depth is the correction for the cell's size.", "The chemical potentials rest on energies at 0 K in r²SCAN+rVV10, by our DFT code, of the elements, the host and any competing phases, each relaxed within its symmetry and searched for lower magnetic states in small cells. Those phases were picked from lists of known and predicted crystals by earlier calculations and learned potentials' estimates, so one may have been missed. Unmeasured cells that seem to be only the host with a little of the guest weren't counted."], "on HSE06": ["Our DFT code then relaxed the perfect cell and six of the defect's structures in HSE06, on the same lattice but without dispersion forces. The perfect cell's atoms moved by up to 0.05 Å, which gained 0.05 eV, and the defect's structures were given the same moves beforehand. The valence-band top and the gap of 0.63 eV are HSE06's by our DFT code for the crystal's own cell, whose atoms were relaxed likewise, but on a k-mesh and with its symmetry kept. That widened the gap by 0.03 eV.", "A charge of +1 isn't counted, since its last carriers may belong to the host, and stay near the defect only in so small a cell. But it may be a real state of the defect.", "At each structure's end our DFT code searched for a lower electronic state, with the net spin free. The atoms were held in that search, so it can miss a state that is lower only once they have moved. For the states that count it found none more than 0.03 eV lower.", "With r²SCAN+rVV10, VASP also relaxed the states that are stable or nearly so in a larger supercell, of 100 atoms whose images lie 15.1 Å apart, and corrected them likewise. That changed their energies by +0.10 eV at +1, +0.12 eV at 0, +0.18 eV at −1, +0.11 eV at −2 and +0.20 eV at −3. In that cell they and the perfect crystal were last relaxed with four k-points in place of one, which by itself changed their energies by up to 0.03 eV, except that a state with a trapped or a widely spread carrier kept one, and takes that change from a state without it. HSE06 wasn't run in that cell, and its energies at those charges are given the same changes. Any other charge takes the change of the nearest one that was repeated.", "As the Fermi level rises through the gap, the defect's charge seems to go from +1 to 0, then −1, then −3. (+1/0) isn't settled, and came out 0.04 eV above the valence-band top and 0.59 eV below the conduction-band bottom. (0/−1) lies 0.12 eV above the valence-band top and 0.52 eV below the conduction-band bottom. (−1/−3) lies 0.40 eV above the valence-band top and 0.23 eV below the conduction-band bottom. It takes more than one electron at once, but there the charge −2 lies 0.10 eV higher, so near that a negative U isn't shown.", "Counting from the valence-band top, the study from r²SCAN+rVV10's energies, in HSE06's gap of 0.60 eV on r²SCAN's structure, has (0/−1) at 0.08 eV; (−1/−3) at 0.41 eV.", "At a charge of −1, it has 6 Te at 2.67 to 3.21 Å, where Bi had 6 Te at 3.06 to 3.22 Å. At a charge of 0, with one unpaired electron and 53% of the atoms' spin on one Pd and one Te, it has 6 Te at 2.69 to 3.03 Å, where Bi had 6 Te at 3.06 to 3.22 Å, and lies 0.3 Å off the site. At a charge of +1, it has 6 Te at 2.70 to 2.80 Å, where Bi had 6 Te at 3.06 to 3.22 Å, and lies 0.3 Å off the site. At a charge of −3, it has 3 Te at 2.61 to 2.72 Å and 2 Sb at 2.77 Å, where Bi had 6 Te at 3.06 to 3.22 Å (of which 3 Te are now 4.26 to 4.46 Å away), and lies 1.7 Å off the site.", "The defect's own relaxation in HSE06 gained 0.03 eV at +1, 0.02 eV at 0, 0.05 eV at −1, 0.05 eV at −2 and 0.03 eV at −3.", "The following capture's numbers are only for information, and aren't settled, since one of its two states isn't counted as stable. At a charge of −2 the defect can capture an electron from the conduction-band bottom, which frees 0.33 eV. The atoms then rearrange, by 21.3 amu^½ Å in mass-weighted distance, and give 0.71 eV to phonons, which is more than that, so it gives off no light. Of that relaxation, 0.09 eV is the correction for the cell's size, mostly for the ions' polarisation beyond it. The motion and its forces are only those within the cell. An atom moves by 1.5 Å or more, even to the nearest copy of the final structure. Any error in HSE06's gap passes into these energies. So this capture's relaxation probably includes a step from one well to another, which one pair of parabolas doesn't describe, and no phonon energy, Huang–Rhys factor, barrier or width is given. This capture is at the level (−2/−3), 0.31 eV above the valence-band top and 0.33 eV below the conduction-band bottom. That isn't among the levels above, since the state at a charge of −2 misses being stable by 0.10 eV where it comes nearest. In that state, with one unpaired electron and 43% of the atoms' spin on one Pd, it has 6 Te at 2.77 to 3.19 Å, where Bi had 6 Te at 3.06 to 3.22 Å.", "Where Pd has a partly filled d or f shell, its levels are less sure, since its starting structures and spins come from semilocal functionals, and a hybrid too can misplace such a shell. That near the conduction-band bottom, and at so high a charge, (−1/−3) may not lie in the gap at all, given the error of the correction for the cell's size."], "on DD-RSH-CAM": ["Our DFT code then relaxed the perfect cell and six of the defect's structures in DD-RSH-CAM, on the same lattice but without dispersion forces. The perfect cell's atoms moved by up to 0.02 Å, which gained 0.00 eV, and the defect's structures were given the same moves beforehand. The valence-band top and the gap of 0.47 eV are DD-RSH-CAM's by our DFT code for the crystal's own cell, whose atoms were relaxed likewise, but on a k-mesh and with its symmetry kept. That widened the gap by 0.01 eV. DD-RSH-CAM's share of exact exchange falls from 100% at short range to 3% at long range, which is the inverse of the crystal's electronic permittivity, and is half way between at 0.4 Å.", "At each structure's end our DFT code searched for a lower electronic state, with the net spin free. The atoms were held in that search, so it can miss a state that is lower only once they have moved. For the states that count it found none more than 0.03 eV lower.", "With r²SCAN+rVV10, VASP also relaxed the states that are stable or nearly so in a larger supercell, of 100 atoms whose images lie 15.1 Å apart, and corrected them likewise. That changed their energies by +0.10 eV at +1, +0.12 eV at 0, +0.18 eV at −1, +0.11 eV at −2 and +0.20 eV at −3. In that cell they and the perfect crystal were last relaxed with four k-points in place of one, which by itself changed their energies by up to 0.03 eV, except that a state with a trapped or a widely spread carrier kept one, and takes that change from a state without it. DD-RSH-CAM wasn't run in that cell, and its energies at those charges are given the same changes. Any other charge takes the change of the nearest one that was repeated.", "As the Fermi level rises through the gap, the defect's charge goes from 0 to −1, then −2, then −3. (0/−1) lies 0.01 eV above the valence-band top and 0.46 eV below the conduction-band bottom. (−1/−2) lies 0.30 eV above the valence-band top and 0.17 eV below the conduction-band bottom. (−2/−3) lies 0.34 eV above the valence-band top and 0.13 eV below the conduction-band bottom. No positive state was found to be stable in the gap (though the crossing (+1/0) lies only 0.11 eV inside the valence band).", "Counting from the valence-band top, the study from r²SCAN+rVV10's energies, in HSE06's gap of 0.6 eV, has (0/−1) at 0.08 eV; (−1/−3) at 0.41 eV. That puts (0/−1) 0.52 eV and (−1/−3) 0.20 eV below HSE06's conduction-band bottom.", "At a charge of −1, it has 6 Te at 2.67 to 3.21 Å, where Bi had 6 Te at 3.06 to 3.23 Å, and lies 0.3 Å off the site. At a charge of 0, with one unpaired electron and 55% of the atoms' spin on one Pd and one Te, it has 6 Te at 2.71 to 3.03 Å, where Bi had 6 Te at 3.06 to 3.23 Å, and lies 0.3 Å off the site. At a charge of −2, with one unpaired electron and 51% of the atoms' spin on one Pd, it has 6 Te at 2.79 to 3.19 Å, where Bi had 6 Te at 3.06 to 3.23 Å. At a charge of −3, it has 3 Te at 2.62 to 2.72 Å and 2 Sb at 2.78 Å, where Bi had 6 Te at 3.06 to 3.23 Å (of which 3 Te are now 4.28 to 4.45 Å away), and lies 1.7 Å off the site.", "The defect's own relaxation in DD-RSH-CAM gained 0.02 eV at +1, 0.01 eV at 0, 0.03 eV at −1, 0.04 eV at −2 and 0.02 eV at −3.", "At a charge of −2 the defect can capture a hole from the valence-band top, which frees 0.30 eV. The atoms then move, by 5.3 amu^½ Å in mass-weighted distance, and give 0.29 eV to phonons, so the emission peaks at 0.00 eV. Of that relaxation, 0.03 eV is the correction for the cell's size, mostly for the ions' polarisation beyond it. The motion and its forces are only those within the cell. The two states' parabolas cross 0.00 eV up, which is the classical barrier to capture without light. Any error in DD-RSH-CAM's gap passes into these energies. With the atoms held, the captured hole's level lies near its band as the supercell's own run has that, which needn't be at the edge from which these energies count. So it may be mixed with that band's states, which would weaken the forces, and the phonons' energy, the Huang–Rhys factor and any emission's width aren't settled. This isn't the light of a transition within Pd's own d or f shells, which wasn't calculated. By these energies so much of what the capture frees goes to phonons that it would hardly give light, so its peak is only for information. This hybrid's light, as it's calculated here, wasn't checked against measurement. This capture's relaxation rests on one k-point in the first supercell, and has no usable check on more. ", "Where Pd has a partly filled d or f shell, its levels are less sure, since its starting structures and spins come from semilocal functionals, and a hybrid too can misplace such a shell. That near the conduction-band bottom, and at so high a charge, (−1/−2) and (−2/−3) may not lie in the gap at all, given the error of the correction for the cell's size.", "The charge −2 is stable by only 0.02 eV, which is within this method's error, so it may not be stable at all."]}, "run_times": ["HSE06 single point, with a search for lower states, in our DFT code, 2 runs (50 atoms): 182 to 285 s each on 8 vCPUs (AMD EPYC).", "HSE06 relaxation, with a search for lower states, in our DFT code, 7 runs (50 atoms): 371 to 2,192 s each on 8 vCPUs (AMD EPYC, Intel Xeon).", "HSE06 band edges of the host in our DFT code, 2 runs (10 atoms): 15 to 25 s each on 16 vCPUs (Intel Xeon).", "HSE06 relaxation of the host's own cell in our DFT code (10 atoms): 47 s on 8 vCPUs (AMD EPYC).", "DD-RSH-CAM single point, with a search for lower states, in our DFT code, 2 runs (50 atoms): 254 to 1,523 s each on 8 vCPUs (AMD EPYC, Intel Xeon).", "DD-RSH-CAM relaxation, with a search for lower states, in our DFT code, 7 runs (50 atoms): 444 to 1,377 s each on 8 vCPUs (AMD EPYC, Intel Xeon).", "DD-RSH-CAM band edges of the host in our DFT code, 2 runs (10 atoms): 16 to 29 s each on 16 vCPUs (Intel Xeon).", "DD-RSH-CAM relaxation of the host's own cell in our DFT code (10 atoms): 58 s on 8 vCPUs (AMD EPYC).", "HSE06 single point of a reference in our DFT code, 2 runs (1 to 2 atoms): 12 to 48 s each on 8 vCPUs (AMD EPYC, Intel Xeon).", "r²SCAN+rVV10 single point, with a search for lower states, in our DFT code, 4 runs (50 atoms): 57 to 327 s each on 8 vCPUs (AMD EPYC, Intel Xeon).", "r²SCAN+rVV10 single point of a reference in our DFT code, 2 runs (1 to 2 atoms): 4 s each on 8 vCPUs (AMD EPYC, Intel Xeon)."]}